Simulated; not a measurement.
{"formula": "BaSr2AlO4F", "space_group": "I4/mcm", "property": "point defect", "of": {"defect": "Mg on Al's site"}, "method": {"name": "r²SCAN supercell at one k-point, searched from several starting structures in PBEsol, corrected for its size, and set against HSE06's band edges", "program": "VASP 6.6.1, with our DFT code for the band edges and the permittivity, and pydefect 0.10.1 for the correction", "known_error": "Twenty-four acceptors' levels were 0.26 eV from measured ones on average, and mostly too deep, and localised holes were up to 0.8 eV too deep; formation energies were 0.5 eV off for Schottky and Frenkel pairs, nearly all in halides, and a like calculation of neutral oxygen vacancies was 0.8 eV off."}, "notes": ["Charges from +1 to −1 were calculated, in a supercell of 72 atoms whose images lie 9.8 Å apart. There, at one mean-value k-point, away from Γ, VASP relaxed seven defect structures with PBEsol, and then, with r²SCAN, the best at each charge that the defect held. A relaxation stops, often at its first step in the second functional, once it is predicted to gain under 4 meV more in the first or 8 meV in the second, and that gain is counted. One that runs out of steps may have up to 50 meV left. The size correction (after Kumagai and Oba) uses a static permittivity of 12.2 to 13.9 by axis.", "The remaining notes are on the crystal's structure and ground state.", "The gap in r²SCAN is typically 20 to 30% too narrow, by our tests."], "caution": "Some of these results are doubtful; see the notes after them.", "values": {"host_band_gap_eV": 6.12, "stable_charges": [0, -1], "further_charges_may_be_stable": true, "transition_levels": [{"charges": "0/-1", "above_valence_band_eV": 1.34, "below_conduction_band_eV": 4.77, "kind": "hole localised at the defect"}], "formation_energy_with_fermi_level_at_valence_band_top_eV": {"0": 1.1, "-1": 2.44}, "formation_energy_with_fermi_level_in_mid_gap_eV": -0.62, "growth_for_these_energies": {"favours_the_defect": "most", "chemical_potentials_from_elements_at_0_K_eV": {"Mg": -4.85, "Al": -7.64}, "in_equilibrium_with": ["O₂ gas at 1000 K and 1 bar", "solid Ba₃AlO₄F (structure by analogy)", "solid BaF₂ from the Materials Project", "solid MgO from the Materials Project", "solid SrO from the Materials Project"]}, "unpaired_electrons": {"0": 1, "-1": 0}, "capture_of_a_carrier": {"charge_before": 0, "captures": "electron", "zero_phonon_line_eV": 4.77, "relaxation_energy_eV": 1.26, "mean_phonon_energy_meV": 52, "huang_rhys_factor": 24.4, "classical_barrier_to_nonradiative_capture_eV": 2.43, "emission_peak_if_radiative_eV": 3.51, "emission_width_at_300_K_eV": 0.69}}, "structure": {"cell": {"a": 6.901, "c": 11.206}, "sites": [["Ba", "4a", 0, 0, 0.25], ["Sr", "8h", 0.1688, 0.6688, 0], ["Al", "4b", 0, 0.5, 0.25], ["O", "16l", 0.1385, 0.6385, 0.3535], ["F", "4c", 0, 0, 0]], "relaxed_in": "r²SCAN", "starting_structure": "a calculated one from the Materials Cloud three-dimensional crystals database, as copied in the data set Massive Atomic Diversity"}, "ground_state": {"method": "r²SCAN", "program": "our DFT code", "energy_above_hull_meV_per_atom": 0, "magnetic_order": "none"}, "notes_on_the_results": {"notes": ["Aligned by the mean electrostatic potential, HSE06's valence-band top lies 0.78 eV below r²SCAN's, and its conduction-band bottom 0.18 eV above r²SCAN's, whose gap is 5.16 eV with the supercell's settings. Unless it is said below, a deep level stays put while those edges move, so its depth changes by that edge's shift.", "At the level (0/−1) the hole is localised on a pair of O that were 2.86 Å apart. Its energy is taken from the orbital that it empties, in the distorted cell with that orbital filled, since r²SCAN would spread it out, and moves with the valence-band top from r²SCAN to HSE06. It isn't known whether the defect can turn positive, since no starting structure put a second hole into the first one's distortion.", "At a charge of −1, it has 4 O at 1.93 Å, where Al had 4 O at 1.78 Å. At a charge of 0 the defect has the localised hole. It is shared by two O, which close from 2.86 to 2.50 Å and hold 45% of its orbital each.", "At a charge of 0 the defect can capture an electron from the conduction-band bottom, which frees 4.77 eV. The atoms then move, by 2.7 amu^½ Å in mass-weighted distance, and give 1.26 eV to phonons, so the emission peaks at 3.51 eV. Of that relaxation, 0.42 eV is the correction for the cell's size, mostly for the ions' polarisation beyond it. The motion and its forces are only those within the cell. By the forces that set off that motion, the phonons' mean energy is 52 meV, and so the Huang–Rhys factor is 24. That makes the band 0.60 eV wide at half its height in the cold, and 0.69 eV at 300 K. The two states' parabolas cross 2.4 eV up, which is the classical barrier to capture without light. Any error in HSE06's gap passes into these energies. Stiff modes rule the phonons' mean energy, so the Huang–Rhys factor is a lower bound. The electron is taken from its band's edge, though by this method it first traps itself in this crystal, by perhaps 0.17 eV, which would lower the zero-phonon line by as much. In our tests in GaN, this method's emission peaks were 0.15 to 0.9 eV too low.", "At a charge of +1, r²SCAN's own state would be stable. It is left out, since this method can't put a further hole's energy on the same footing as the trapped first one's, so the defect may well turn positive.", "These further numbers aren't settled. A state at a charge of +1 isn't counted, since this method can't put a further, loosely held hole on the same footing as the trapped first one. If it is counted, then by r²SCAN's own states, at +1, 0 and −1, without the trapped one, (+1/0) lies 0.69 eV above the valence-band top.", "By this method a hole also traps itself in the perfect crystal, by 0.69 eV, so no more than the rest of its depth binds it to the defect.", "F₂ and O₂ are taken as no richer than at 1000 K and 1 bar, and all else is at 0 K. With the Fermi level less than 3.68 eV below the conduction-band bottom its energy is below zero, so it would form until it had pushed the Fermi level back.", "Only the nearest neighbours are listed, so longer bonds may be left out. HSE06 often makes so wide a gap too narrow, by a few tenths of an eV or, in the widest, by over 2 eV, so levels may lie further from one edge or both than is given, and one just inside the true gap may be missed. The edges' error also passes into the formation energies of charged states, and of those with a shallow or localised carrier."]}, "run_times": {"this_property": ["Our DFT code, r²SCAN single point (18 atoms, 32 k-points): 8 s on 4 vCPUs (AMD EPYC).", "Our DFT code, HSE06 single point with band energies (18 atoms, 3×3×3 k-mesh, bands at 2 k-points): 40 s on 16 vCPUs (AMD EPYC).", "Our DFT code, r²SCAN single point with band energies (18 atoms, 75 k-points, bands at 4 k-points): 9 s on 4 vCPUs (AMD EPYC).", "Our DFT code, r²SCAN DFPT Γ-point phonons, permittivity and Born charges with their ground state (18 atoms, 32 k-points, further k-points of its own for the field's response): 32 s on 16 vCPUs (AMD EPYC).", "pydefect, finite-size charge corrections, 12 runs: 2 to 3 s each on 4 vCPUs, summing to 33 s.", "Its runs, timed or not, include those on the perfect crystal, and any on an element, but not those behind its hull of competing phases."]}}